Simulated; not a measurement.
{"formula": "ScMg", "space_group": "Pm-3m", "property": "optical response and colour of a metal", "method": {"name": "r²SCAN", "program": "dft", "known_error": "In our tests on 21 metals, its reflectance near 633 nm missed the measured one by 4 percentage points in the median, but by 19 to 28 in copper, TiN and AuAl₂, and in an earlier test by 38 in VN."}, "notes": ["The spectrum is that of independent particles, without local fields or spin–orbit coupling. The free electrons' damping isn't calculated, but taken as 0.1 eV. The transitions between bands are smeared by 0.1 eV, and their lifetimes, which would smooth peaks and dips, are left out.", "A reflectance is a flat surface's at normal incidence, and the colour is that of its mirror reflection in daylight. They and ε are means over polarisations. The film is free-standing and has that mean ε, and the sunlight is AM1.5G. The sphere is far smaller than the wavelength, and a value for a range is a mean over photon energy.", "These are the figures of the magnetic order that is given, and can change much with that order. The plasma energy and colour can be far off if the moments are false. Its magnetic order, with its orbitals, has less symmetry than the structure, and so adds to any difference between polarisations. Domains, or warmth, would average that part out.", "The lowest plasmon is taken as the first energy at which ε₁ rises through zero with an ε₂ under 2, or under 5 if that zero is sharp. The strongest peak of energy loss can lie far higher. Over 8 eV ε₁ often grazes zero, so the plasmon can be many eV wide, and another zero could have counted. Its energy hasn't been tested against measurement."], "caution": "The crystal's structure or ground state is in some doubt; see the notes after the results.", "structure": {"cell": {"a": 3.598}, "sites": [["Sc", "1a", 0, 0, 0], ["Mg", "1b", 0.5, 0.5, 0.5]], "relaxed_in": "r²SCAN", "starting_structure": "a calculated one from the Materials Project"}, "values": {"unscreened_plasma_energy_of_free_electrons_eV": 4.09, "lowest_plasmon_eV": 11.95, "interband_onset_eV": null, "reflectance_percent": {"450 nm": 55, "550 nm": 58, "633 nm": 56, "650 nm": 55}, "permittivity_at_633_nm": {"ε1": -3.2, "ε2": 18}, "interband_ε2": {"0.5 eV": 31, "0.75 eV": 21, "1 eV": 15, "1.25 eV": 19, "1.5 eV": 21, "2 eV": 17, "3 eV": 6.9, "5 eV": 6.2}, "plasmonic_quality_−ε1/ε2_at_633_nm": 0.18, "colour_CIELAB": {"L*": 81, "a*": -4, "b*": 1, "C*": 5}, "sunlight_absorbed_by_an_opaque_piece_percent": 42, "daylight_through_a_10_nm_film_percent": 27, "width_of_hyperbolic_range_eV": null, "absorption_of_a_small_sphere_in_water_um2_per_um3": {"400 to 700 nm": 24, "700 to 1350 nm": 7.1}, "mean_interband_ε2_from_800_to_2500_nm": 21}, "ground_state": {"method": "r²SCAN", "program": "dft", "energy_above_hull_meV_per_atom": 0, "magnetic_order": "antiferromagnetic", "kind_of_order_is_decided_in_this_method": false}, "notes_on_the_results": {"notes": ["The mean ε₁ first rises through zero at 1.13 eV, but with an ε₂ of 17 that is too damped to count as a plasmon. The lowest zero that is sharp, or has little loss, is the plasmon at 11.95 eV.", "Up to 8 eV, the mean ε₂ of the transitions between bands has local peaks of 21 at 1.5 eV, 9.2 at 4.6 eV and 13 at 5.3 eV. It is already over 1 at 0.3 eV, the lowest energy that is looked at, so no onset is given. A clear window, in which it stays under 1 just above the plasmon, is looked for only where the plasmon lies under 5 eV.", "Between 0.5 and 5 eV, a small sphere of it in water absorbs with its most prominent peak at 3.37 eV, where its cross-section for each volume is 80 μm² per μm³ and ε is −2.7 + 4.3i for the polarisation that absorbs most. The sphere's plasmon needs ε₁ near −3.5 and a small ε₂.", "From 3.68 eV to 3.90 eV, ε₁ is negative for one polarisation and positive for another, and that is the widest of several such stretches. But to count as hyperbolic it has to be larger in size than ε₂ in both, and no such range is 0.05 eV wide. Within that stretch it comes nearest at 3.80 eV, where ε is −0.35 + 4.1i along a and 0.37 + 4.2i along c.", "The order of its spins splits polarisations that the structure makes alike, so its contrast between polarisations and any hyperbolic range may owe something to that order, and aren't given as values.", "The remaining notes are on the crystal's structure and ground state.", "The magnetic order is undecided, since the lowest states are too close to rank with confidence. DFT often gives a metal weak moments that the real one lacks, so this one's may not be real.", "In its magnetic order, a distortion strains the crystal by up to 0.8%, which is averaged out in the structure that is given."]}, "run_times": {"this_property": ["r²SCAN single point with independent-particle optics (4 atoms, 2,744 k-points, 37 empty bands, spin-polarised): 25 min on 4 vCPUs (AMD EPYC)."]}}